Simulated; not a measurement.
{"material": "amorphous SiO₂/largely crystalline HfO₂ with an oxide layer of 50% Ga and 50% Sr", "family": "dipole layers between amorphous silica and largely crystalline hafnia", "design": {"dopant": "Sr", "codopant": "Ga", "share": 50}, "added_cations_1e14_per_cm2": {"Ga": 3.63, "Sr": 3.63}, "method": "Learned potentials made this structure. NEP89 quenched the two films, and PET-MAD relaxed them, and then, with every mass set to 25 u, melted the middle of the stack at 5000 K, held it at 3200 K for 4.5 ps, cooled it to 1400 K in 9 ps and then to 100 K, and relaxed it. r²SCAN at 500 eV (PAW, Γ point, dipole correction) then relaxed it for up to 12 steps, towards 0.12 eV/Å. Atoms tagged 0 stayed where the potentials put them, and those tagged 2 moved as one body. The undoped stacks' and crystalline oxides' values were calculated beforehand in the DFT code, with the same PAW files. A threshold shift is the vacuum step of a blank, which is the same stack with a layer of HfO₂, less this stack's.", "check_against_measurements": "This method missed its check: for six elements, differences between mean shifts were 0.32 V off, where 0.25 was allowed and predicting no change gives 0.44. That supports a large change's direction, and not its size. The other quantities are unchecked. No measured shift was compared for Ga. Measured with Sr alone, in other stacks: the most negative of five caps of unknown dose (Kirsch et al., Applied Physics Letters, 2008), whose shifts were 0.25 to 0.6 V in size (Sivasubramani et al., VLSI Symposium 2007).", "limits": "There is no silicon channel, gate metal or fixed charge, and the layer was put at the interface by hand. The potentials have no explicit long-range electrostatics. PET-MAD's energies favour large dipoles more than r²SCAN's do, so it probably exaggerates differences between layers. The slab's free faces can set its gap. The melt's height is fixed by an assumed volume for each oxide, which the added thickness mostly repeats.", "note": "This is one small glass. Its step scatters from glass to glass by 0.6 to 1.2 V, depending on the layer, so only the mean of many is a prediction. A state's shares are as the DFT code divides it among the atoms, and another division would give other shares.", "zero_of_the_shifts": "The blank only adds HfO₂ to HfO₂, which should shift nothing, yet its vacuum step lies 0.26 ± 0.05 V from that of the stack with no layer, for an unknown cause. So the zero of these shifts is unsure by about that much, and those from the blank were mostly more negative than the measured ones.", "threshold_shift_of_all_cells_V": {"mean": -0.615, "standard_error": 0.08, "cells": 128, "mean_from_the_stack_with_no_layer": -0.35}, "r2SCAN": {"vacuum_step_hafnia_less_silica_eV": -0.598, "slab_gap_eV": 4.336, "highest_filled_state_shares": {"O": 0.95, "Si": 0.0, "Hf": 0.04, "Ga": 0.0, "Sr": 0.0}, "lowest_empty_state_shares": {"O": 0.58, "Si": 0.03, "Hf": 0.16, "Ga": 0.2, "Sr": 0.03}, "threshold_shift_V": -0.797, "largest_force_left_eV_per_angstrom": 0.048, "dopants": {"Ga": {"effective_coordination_number": 3.96, "oxygen_bond_angstrom": 1.849, "share_of_its_oxygens_on_Si": 0.31, "share_of_its_oxygens_on_Hf": 0.62}, "Sr": {"effective_coordination_number": 5.0, "oxygen_bond_angstrom": 2.541, "share_of_its_oxygens_on_Si": 0.57, "share_of_its_oxygens_on_Hf": 0.43}}, "Si_O_Si_bridges": 43, "oxygens_on_one_Si": 10, "O_O_bonds": 0}, "structure_from_the_learned_potentials": {"cell_angstrom": [10.5, 10.5, 29.0], "elements": "O O Si O Si O O O O O Si Si O O O O O O O Si O O Si O O O O O Si O O O O Si O Si O Si O O Si O O O Si O O O Si O Si Si Si Si Si O O O O O O O O O Si Si Si Si O Si O Si O O O Hf O O O O O O O Hf Hf O O O O O Hf Hf O O O O O O Hf Hf O O Hf O Hf O O Hf Hf O Hf Hf O O Hf O Hf O O Hf O O O O O O Hf O Hf O O Hf O O O Hf O Hf Hf O O Hf Hf O Ga O O O O O Ga Sr O Sr Sr Ga Sr O O Ga O O", "tags": "111011001000011111000100110010101011101010011011010000000011000001111111212212121112222111212211112111111221122112221222212122221122111211222112111111111111111111", "positions_angstrom": [[1.613, 3.468, 11.966], [10.475, 4.181, 9.756], [1.304, 0.671, 9.323], [2.556, 7.418, 8.74], [2.057, 1.898, 11.986], [5.389, 0.938, 14.224], [2.048, 0.667, 7.913], [3.734, 3.728, 5.98], [1.305, 9.63, 9.876], [0.396, 8.59, 7.696], [4.088, 7.032, 8.39], [5.14, 9.681, 6.861], [4.251, 5.845, 7.302], [1.013, 1.055, 12.848], [0.551, 5.72, 11.899], [8.009, 4.115, 12.416], [0.198, 7.262, 9.862], [10.388, 8.135, 12.325], [7.866, 5.01, 7.59], [4.957, 4.532, 6.664], [5.914, 10.472, 8.062], [8.241, 10.464, 9.364], [1.022, 4.642, 8.553], [4.654, 8.32, 7.6], [6.059, 2.356, 12.095], [6.343, 8.909, 10.188], [7.579, 8.41, 7.891], [7.849, 2.363, 8.33], [7.668, 2.525, 12.254], [9.134, 9.117, 5.819], [8.207, 1.723, 13.537], [1.551, 3.405, 7.641], [7.218, 4.337, 9.945], [1.189, 8.236, 9.044], [4.81, 0.051, 11.673], [10.106, 6.942, 11.343], [4.837, 8.046, 12.071], [7.139, 3.821, 8.41], [3.466, 5.91, 12.074], [9.204, 5.132, 5.448], [1.13, 4.589, 10.922], [6.347, 9.361, 5.785], [3.873, 10.435, 6.188], [2.163, 4.995, 9.698], [5.857, 9.283, 11.707], [7.524, 7.031, 5.704], [6.117, 5.776, 11.841], [10.33, 1.344, 9.182], [2.306, 0.413, 6.33], [2.154, 1.47, 10.435], [7.704, 5.474, 6.042], [7.001, 9.549, 8.886], [0.225, 5.644, 5.835], [2.143, 3.384, 6.1], [7.676, 8.526, 6.266], [5.615, 3.677, 7.881], [6.231, 4.824, 5.635], [2.024, 1.841, 5.596], [4.806, 6.629, 9.768], [8.497, 1.95, 10.959], [0.423, 7.21, 5.379], [0.58, 5.734, 7.429], [1.295, 9.807, 5.664], [1.266, 4.502, 5.27], [0.193, 8.676, 6.104], [4.753, 6.546, 11.404], [7.505, 5.2, 11.283], [8.732, 1.498, 9.41], [8.59, 6.385, 11.155], [4.985, 1.27, 12.714], [3.518, 2.021, 12.713], [0.243, 3.051, 16.703], [9.263, 6.865, 21.895], [5.087, 5.175, 15.318], [7.514, 9.618, 23.668], [5.766, 8.329, 23.289], [4.1, 0.405, 20.141], [2.268, 4.345, 21.705], [7.51, 5.33, 20.122], [4.018, 1.935, 23.727], [8.961, 5.179, 18.01], [5.815, 5.26, 18.072], [3.866, 3.108, 19.308], [9.27, 3.086, 23.293], [0.515, 0.501, 22.194], [5.772, 4.337, 21.708], [0.519, 1.935, 23.722], [3.895, 5.606, 20.107], [9.502, 2.582, 17.72], [7.259, 2.848, 19.194], [9.264, 8.33, 23.287], [9.523, 9.447, 19.549], [4.011, 9.619, 23.663], [7.515, 7.178, 23.715], [9.132, 7.922, 18.239], [2.496, 10.374, 17.611], [7.488, 9.613, 15.5], [7.649, 0.161, 19.941], [7.515, 5.746, 22.188], [5.524, 4.069, 19.632], [0.999, 8.142, 16.48], [4.288, 8.323, 16.144], [5.646, 9.554, 19.625], [6.109, 10.305, 17.786], [1.998, 3.926, 19.556], [4.013, 7.18, 23.714], [4.015, 4.375, 23.66], [2.444, 7.009, 19.489], [7.794, 1.237, 17.948], [0.511, 9.62, 23.659], [4.014, 5.748, 22.188], [9.522, 8.727, 16.216], [9.255, 10.355, 17.745], [7.52, 1.933, 23.73], [4.016, 0.501, 22.201], [0.517, 4.376, 23.656], [2.321, 10.128, 19.491], [5.769, 9.588, 21.71], [2.266, 6.868, 21.891], [5.77, 3.083, 23.295], [2.268, 1.615, 21.906], [0.357, 3.04, 19.965], [5.765, 6.862, 21.898], [0.936, 5.672, 19.969], [2.263, 9.591, 21.705], [9.268, 4.34, 21.705], [2.268, 3.087, 23.291], [5.769, 1.612, 21.913], [4.639, 6.303, 16.75], [2.706, 6.29, 17.639], [9.266, 1.616, 21.909], [7.517, 0.498, 22.202], [1.035, 8.455, 19.475], [2.42, 9.863, 14.621], [6.518, 7.31, 16.86], [2.264, 8.332, 23.284], [3.843, 8.487, 19.353], [7.581, 6.633, 18.499], [0.515, 5.75, 22.183], [7.52, 4.374, 23.663], [9.26, 9.591, 21.708], [9.071, 3.883, 19.483], [0.77, 5.97, 16.318], [0.516, 7.18, 23.71], [7.142, 0.8, 14.767], [9.478, 6.817, 15.653], [7.277, 1.976, 16.196], [1.012, 1.9, 15.895], [0.465, 0.326, 20.064], [7.075, 9.63, 12.637], [1.043, 0.557, 14.688], [3.423, 4.34, 13.863], [10.234, 4.205, 15.665], [2.194, 7.785, 13.239], [9.342, 10.213, 12.401], [2.586, 9.165, 16.292], [7.845, 4.531, 15.635], [6.866, 8.021, 19.69], [2.045, 5.994, 14.907], [6.001, 9.052, 16.401], [10.044, 10.011, 14.79], [1.306, 4.012, 17.563]]}, "structure_after_r2SCAN": {"cell_angstrom": [10.5, 10.5, 29.0], "elements": "O O Si O Si O O O O O Si Si O O O O O O O Si O O Si O O O O O Si O O O O Si O Si O Si O O Si O O O Si O O O Si O Si Si Si Si Si O O O O O O O O O Si Si Si Si O Si O Si O O O Hf O O O O O O O Hf Hf O O O O O Hf Hf O O O O O O Hf Hf O O Hf O Hf O O Hf Hf O Hf Hf O O Hf O Hf O O Hf O O O O O O Hf O Hf O O Hf O O O Hf O Hf Hf O O Hf Hf O Ga O O O O O Ga Sr O Sr Sr Ga Sr O O Ga O O", "tags": "111011001000011111000100110010101011101010011011010000000011000001111111212212121112222111212211112111111221122112221222212122221122111211222112111111111111111111", "positions_angstrom": [[1.589, 3.475, 11.956], [10.46, 4.177, 9.737], [1.312, 0.672, 9.323], [2.556, 7.418, 8.74], [2.108, 1.932, 11.933], [5.449, 1.093, 14.212], [2.048, 0.667, 7.913], [3.734, 3.728, 5.98], [1.322, 9.632, 9.874], [0.396, 8.59, 7.696], [4.088, 7.032, 8.39], [5.14, 9.681, 6.861], [4.251, 5.845, 7.302], [1.103, 1.022, 12.768], [0.487, 5.714, 11.879], [8.016, 4.162, 12.389], [0.189, 7.271, 9.854], [10.349, 8.136, 12.32], [7.866, 5.01, 7.59], [4.957, 4.532, 6.664], [5.914, 10.472, 8.062], [8.229, 10.469, 9.38], [1.022, 4.642, 8.553], [4.654, 8.32, 7.6], [6.108, 2.364, 11.999], [6.286, 8.913, 10.155], [7.579, 8.41, 7.891], [7.849, 2.363, 8.33], [7.703, 2.569, 12.214], [9.134, 9.117, 5.819], [8.235, 1.788, 13.508], [1.551, 3.405, 7.641], [7.193, 4.351, 9.938], [1.189, 8.236, 9.044], [4.815, 0.068, 11.705], [10.068, 6.954, 11.325], [4.768, 8.05, 12.03], [7.139, 3.821, 8.41], [3.434, 5.882, 12.101], [9.204, 5.132, 5.448], [1.102, 4.595, 10.917], [6.347, 9.361, 5.785], [3.873, 10.435, 6.188], [2.149, 5.001, 9.703], [5.823, 9.267, 11.689], [7.524, 7.031, 5.704], [6.092, 5.793, 11.844], [10.335, 1.327, 9.152], [2.306, 0.413, 6.33], [2.189, 1.514, 10.378], [7.704, 5.474, 6.042], [7.001, 9.549, 8.886], [0.225, 5.644, 5.835], [2.143, 3.384, 6.1], [7.676, 8.526, 6.266], [5.615, 3.677, 7.881], [6.231, 4.824, 5.635], [2.024, 1.841, 5.596], [4.776, 6.599, 9.772], [8.553, 1.977, 10.946], [0.423, 7.21, 5.379], [0.58, 5.734, 7.429], [1.295, 9.807, 5.664], [1.266, 4.502, 5.27], [0.193, 8.676, 6.104], [4.707, 6.528, 11.413], [7.474, 5.234, 11.263], [8.743, 1.495, 9.405], [8.546, 6.425, 11.105], [5.026, 1.33, 12.686], [3.566, 2.1, 12.656], [0.47, 3.164, 16.6], [9.666, 6.965, 21.826], [5.141, 5.312, 15.274], [7.917, 9.718, 23.6], [6.169, 8.429, 23.22], [4.48, 0.528, 20.069], [2.671, 4.445, 21.637], [7.896, 5.444, 20.034], [4.42, 2.035, 23.659], [9.458, 5.347, 17.995], [6.244, 5.297, 17.915], [4.229, 3.26, 19.192], [9.673, 3.186, 23.225], [0.918, 0.601, 22.126], [6.174, 4.437, 21.64], [0.922, 2.035, 23.654], [4.328, 5.749, 20.024], [9.794, 2.674, 17.672], [7.616, 2.961, 19.173], [9.667, 8.43, 23.219], [9.917, 9.621, 19.492], [4.414, 9.719, 23.594], [7.918, 7.278, 23.647], [9.433, 8.077, 18.262], [2.777, 10.505, 17.521], [7.657, 9.803, 15.434], [8.014, 0.239, 19.876], [7.918, 5.846, 22.12], [5.883, 4.206, 19.555], [1.175, 8.254, 16.48], [4.502, 8.411, 16.147], [6.002, 9.656, 19.571], [6.417, 10.427, 17.736], [2.362, 4.084, 19.416], [4.416, 7.28, 23.646], [4.418, 4.475, 23.592], [2.797, 7.159, 19.481], [8.074, 1.371, 17.911], [0.914, 9.721, 23.591], [4.417, 5.848, 22.12], [9.712, 8.87, 16.221], [9.555, 10.497, 17.672], [7.922, 2.033, 23.661], [4.419, 0.601, 22.132], [0.92, 4.476, 23.588], [2.705, 10.267, 19.409], [6.172, 9.688, 21.642], [2.669, 6.968, 21.822], [6.173, 3.184, 23.227], [2.671, 1.716, 21.838], [0.761, 3.17, 19.861], [6.168, 6.962, 21.83], [1.304, 5.799, 19.928], [2.666, 9.691, 21.636], [9.671, 4.44, 21.637], [2.671, 3.187, 23.222], [6.172, 1.712, 21.845], [4.912, 6.405, 16.764], [2.999, 6.356, 17.657], [9.669, 1.716, 21.841], [7.92, 0.598, 22.133], [1.396, 8.594, 19.409], [2.596, 9.906, 14.559], [6.789, 7.436, 16.792], [2.667, 8.432, 23.216], [4.184, 8.626, 19.274], [7.931, 6.736, 18.406], [0.918, 5.85, 22.115], [7.923, 4.474, 23.595], [9.662, 9.691, 21.64], [9.454, 4.0, 19.43], [0.837, 6.081, 16.385], [0.919, 7.28, 23.642], [7.179, 1.001, 14.824], [9.55, 6.94, 15.727], [7.448, 2.173, 16.209], [1.234, 2.06, 15.71], [0.86, 0.471, 19.994], [7.061, 9.544, 12.604], [1.233, 0.618, 14.613], [3.338, 4.368, 13.998], [10.355, 4.311, 15.622], [2.171, 7.826, 13.214], [9.307, 10.208, 12.501], [2.794, 9.244, 16.243], [7.987, 4.697, 15.539], [7.064, 8.031, 19.572], [2.005, 6.1, 14.891], [6.215, 9.156, 16.358], [10.244, 10.081, 14.759], [1.571, 4.111, 17.426]]}, "run_times": ["melt and quench of 2 cells with the learned potential PET-MAD, 64 runs (162 atoms): 2,303 to 5,479 s each on 4 vCPUs (AMD EPYC, Intel Xeon).", "r²SCAN relaxation, 128 runs (162 atoms): 106 to 926 s each on 16 vCPUs (AMD EPYC, Intel Xeon).", "HSE06 single point, 4 runs (162 atoms): 407 to 569 s each on 16 vCPUs (AMD EPYC)."]}